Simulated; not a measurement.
{"formula": "Cu2ZnSiS4", "space_group": "Pmn2_1", "property": "phonon spectrum", "method": {"name": "harmonic phonons by finite displacements in r²SCAN", "program": "The DFT code for the forces and phonopy 4.13 for the interpolation, with our own scripts for the force constants and sums", "known_error": "In our tests of r²SCAN on insulators without moments, the highest optical frequency at Γ, without any longitudinal shift, was typically 1.3% from the measured one (91 crystals) and the entropy at 298 K 1.2% (62), with nine in ten within about 6 and 4%, but one soft polar mode was 30% too low."}, "notes": ["The force constants are from frozen waves at 8 distinct wavevectors, on a superlattice that is at least 12 Å across.", "The LO–TO splitting is from Born charges and ε∞ found by perturbation theory with r²SCAN.", "The optical frequencies at Γ are without the shift of the longitudinal modes.", "The sums over the modes are given whether or not the crystal survives to each temperature, and leave out anharmonicity and thermal expansion.", "An instability between the calculated wavevectors could be missed, as could a weak one to a uniform strain.", "The Debye temperature is that of a Debye spectrum with the same mean frequency, and can lie far from the usual one, which rests on the sound waves.", "The dispersion's lines are in the reciprocal axes of the conventional cell, and run from Γ up to the wave that doubles the primitive cell. A point with * is interpolated, which is least sure for the lowest branches, and can make a real mode imaginary. At ζ = 0 the longitudinal modes have their shift for that direction.", "Wavevectors q are in the reciprocal axes of the conventional cell.", "The remaining notes are on the crystal's structure and ground state.", "r²SCAN puts Cu's and Ag's filled d levels too high, so such a compound's gap is typically 0.6 to 1.1 eV too narrow, and can close."], "values": {"has_imaginary_modes": false, "highest_frequency_cm-1": 542, "optical_frequencies_at_gamma_cm-1": [66, 77, 77, 83, 89, 91, 92, 95, 109, 110, 119, 121, 124, 127, 143, 182, 194, 195, 200, 204, 224, 244, 268, 271, 273, 277, 277, 289, 290, 304, 313, 314, 316, 316, 319, 327, 331, 383, 385, 481, 491, 492, 500, 508, 516], "highest_longitudinal_frequency_at_gamma_cm-1": 540, "frequencies_at_zone_boundary_cm-1": {"q = (0, 1/2, 0)": [55, 60, 61, 73, 76, 76, 80, 86, 86, 89, 105, 107, 109, 115, 120, 124, 130, 135, 192, 197, 202, 203, 211, 215, 248, 262, 266, 268, 275, 282, 285, 295, 300, 308, 312, 315, 320, 323, 324, 327, 383, 384, 483, 494, 496, 497, 506, 542], "q = (0, 0, 1/2)": [60, 60, 64, 64, 80, 80, 85, 85, 85, 85, 104, 104, 110, 110, 117, 117, 144, 144, 194, 194, 204, 204, 211, 211, 257, 257, 272, 272, 283, 283, 293, 293, 309, 309, 314, 314, 315, 315, 321, 321, 387, 387, 487, 487, 509, 509, 517, 517], "q = (1/2, 0, 0)": [60, 60, 62, 62, 85, 85, 91, 91, 92, 92, 105, 105, 120, 120, 126, 126, 136, 136, 187, 187, 194, 194, 213, 213, 266, 266, 272, 272, 278, 278, 294, 294, 300, 300, 315, 315, 319, 319, 329, 329, 380, 380, 488, 488, 502, 502, 514, 514], "q = (1/2, 1/2, 0)": [70, 70, 75, 75, 78, 78, 83, 83, 97, 97, 106, 106, 119, 119, 129, 129, 135, 135, 192, 192, 201, 201, 213, 213, 263, 263, 267, 267, 284, 284, 294, 294, 298, 298, 310, 310, 320, 320, 324, 324, 379, 379, 491, 491, 494, 494, 521, 521], "q = (0, 1/2, 1/2)": [72, 72, 80, 80, 82, 82, 83, 83, 87, 87, 105, 105, 107, 107, 111, 111, 148, 148, 202, 202, 209, 209, 211, 211, 255, 255, 272, 272, 283, 283, 284, 284, 303, 303, 312, 312, 319, 319, 322, 322, 385, 385, 490, 490, 506, 506, 521, 521], "q = (1/2, 0, 1/2)": [75, 75, 81, 81, 83, 83, 85, 85, 88, 88, 107, 107, 116, 116, 121, 121, 148, 148, 197, 197, 201, 201, 209, 209, 268, 268, 273, 273, 284, 284, 294, 294, 296, 296, 314, 314, 316, 316, 320, 320, 382, 382, 493, 493, 500, 500, 516, 516], "q = (1/2, 1/2, 1/2)": [76, 76, 82, 82, 83, 83, 88, 88, 90, 90, 108, 108, 116, 116, 117, 117, 152, 152, 201, 201, 206, 206, 213, 213, 265, 265, 276, 276, 282, 282, 295, 295, 299, 299, 307, 307, 312, 312, 318, 318, 381, 381, 497, 497, 501, 501, 514, 514]}, "dispersion_cm-1": {"(ζ, 0, 0)": {"ζ = 0": [0, 0, 0, 66, 77, 77, 86, 89, 91, 92, 95, 109, 110, 119, 121, 123, 127, 143, 182, 195, 200, 203, 204, 224, 244, 268, 271, 273, 277, 280, 289, 297, 304, 313, 314, 316, 318, 319, 327, 331, 383, 385, 491, 492, 500, 508, 510, 516], "ζ = 1/4*": [32, 33, 61, 75, 80, 81, 82, 90, 94, 95, 97, 109, 112, 120, 121, 122, 129, 142, 184, 193, 196, 199, 207, 220, 252, 270, 272, 272, 278, 280, 289, 293, 305, 310, 312, 316, 318, 319, 328, 330, 381, 383, 490, 490, 500, 506, 513, 514], "ζ = 1/2": [60, 60, 62, 62, 85, 85, 91, 91, 92, 92, 105, 105, 120, 120, 126, 126, 136, 136, 187, 187, 194, 194, 213, 213, 266, 266, 272, 272, 278, 278, 294, 294, 300, 300, 315, 315, 319, 319, 329, 329, 380, 380, 488, 488, 502, 502, 514, 514]}, "(0, ζ, 0)": {"ζ = 0": [0, 0, 0, 66, 77, 77, 83, 89, 91, 92, 95, 109, 110, 119, 121, 123, 127, 143, 186, 194, 195, 200, 204, 224, 244, 268, 271, 273, 277, 277, 289, 290, 304, 314, 314, 316, 319, 319, 331, 331, 383, 385, 481, 491, 492, 500, 508, 540], "ζ = 1/4*": [35, 35, 66, 69, 77, 82, 84, 86, 87, 88, 91, 107, 108, 115, 120, 125, 128, 141, 188, 197, 197, 202, 206, 221, 246, 264, 269, 270, 278, 281, 282, 298, 300, 310, 313, 315, 319, 322, 327, 331, 383, 385, 482, 492, 492, 502, 505, 541], "ζ = 1/2": [55, 60, 61, 73, 76, 76, 80, 86, 86, 89, 105, 107, 109, 115, 120, 124, 130, 135, 192, 197, 202, 203, 211, 215, 248, 262, 266, 268, 275, 282, 285, 295, 300, 308, 312, 315, 320, 323, 324, 327, 383, 384, 483, 494, 496, 497, 506, 542]}, "(0, 0, ζ)": {"ζ = 0": [0, 0, 0, 66, 77, 77, 83, 89, 91, 92, 95, 109, 110, 119, 121, 124, 128, 143, 182, 194, 195, 200, 209, 224, 244, 268, 271, 274, 277, 277, 289, 290, 307, 313, 316, 316, 318, 319, 327, 334, 383, 385, 481, 491, 500, 508, 516, 521], "ζ = 1/4*": [36, 37, 67, 74, 79, 83, 84, 84, 86, 90, 94, 106, 109, 116, 117, 120, 122, 149, 187, 195, 198, 204, 210, 219, 248, 265, 271, 275, 276, 283, 291, 291, 308, 309, 315, 315, 317, 318, 325, 329, 384, 386, 483, 490, 503, 511, 515, 520], "ζ = 1/2": [60, 60, 64, 64, 80, 80, 85, 85, 85, 85, 104, 104, 110, 110, 117, 117, 144, 144, 194, 194, 204, 204, 211, 211, 257, 257, 272, 272, 283, 283, 293, 293, 309, 309, 314, 314, 315, 315, 321, 321, 387, 387, 487, 487, 509, 509, 517, 517]}}, "density_of_states": {"bin_width_cm-1": 40, "percent_of_modes": [0, 9, 22, 6, 5, 8, 10, 19, 4, 4, 0, 0, 11, 1]}, "mean_frequency_cm-1": 239, "mean_frequency_by_element_cm-1": {"Cu": 121, "Zn": 143, "Si": 381, "S": 286}, "debye_temperature_of_the_mean_frequency_K": 458, "widest_gap_cm-1": 94, "branch_groups": [{"branches": 18, "range_cm-1": [0, 152], "kinetic_energy_percent": {"Cu": 55, "Zn": 25, "S": 16}}, {"branches": 6, "range_cm-1": [182, 224], "kinetic_energy_percent": {"S": 48, "Si": 25, "Cu": 17}}, {"branches": 16, "range_cm-1": [244, 334], "kinetic_energy_percent": {"S": 87}}, {"branches": 2, "range_cm-1": [379, 387], "kinetic_energy_percent": {"S": 99}}, {"branches": 6, "range_cm-1": [481, 542], "kinetic_energy_percent": {"Si": 61, "S": 39}}], "zero_point_energy_meV_per_atom": 44.4, "vibrational_free_energy_meV_per_atom": {"50 K": 44, "100 K": 41, "200 K": 26, "298 K": 2, "600 K": -113, "1000 K": -324}, "vibrational_entropy_J_per_K_mol_atoms": {"50 K": 2.8, "100 K": 8.7, "200 K": 19.6, "298 K": 27.8, "600 K": 44.0, "1000 K": 56.5}, "isochoric_heat_capacity_J_per_K_mol_atoms": {"50 K": 5.6, "100 K": 12.0, "200 K": 19.1, "298 K": 21.8, "600 K": 24.1, "1000 K": 24.6}, "isochoric_specific_heat_at_298_K_J_per_g_K": 0.501, "mean_on_site_force_constant_N_per_m": {"Cu": 69, "Zn": 102, "Si": 281, "S": 176}, "rms_displacement_along_one_axis_at_298_K_Å": {"Cu": 0.115, "Zn": 0.104, "Si": 0.08, "S": 0.087}, "rms_displacement_along_one_axis_at_0_K_Å": {"Cu": 0.051, "Zn": 0.048, "Si": 0.047, "S": 0.049}, "rms_displacement_by_axis_at_298_K_Å": {"Cu": {"a": 0.119, "b": 0.116, "c": 0.108}, "Zn": {"a": 0.105, "b": 0.105, "c": 0.101}, "Si": {"a": 0.081, "b": 0.081, "c": 0.078}, "S": {"a": 0.089, "b": 0.087, "c": 0.084}}}, "structure": {"cell": {"a": 7.311, "b": 6.411, "c": 6.116}, "sites": [["Cu", "4b", 0.248, 0.1718, 0], ["Zn", "2a", 0, 0.3482, 0.4907], ["Si", "2a", 0, 0.6703, 0.9897], ["S", "2a", 0, 0.3554, 0.8739], ["S", "2a", 0, 0.6803, 0.3405], ["S", "4b", 0.2371, 0.8341, 0.8712]], "relaxed_in": "r²SCAN", "starting_structure": "a measured one from the Crystallography Open Database"}, "ground_state": {"method": "r²SCAN", "program": "dft", "energy_above_hull_meV_per_atom": 0, "magnetic_order": "none"}, "notes_on_the_results": {"notes": ["The zone's boundary is listed only where a wave doubles the cell. The softest mode there has 41% of its kinetic energy on Cu, 29% on S and 23% on Zn, and moves the atoms mostly along a."]}, "run_times": {"this_property": ["r²SCAN single point (16 atoms, 128 k-points): 27 s on 4 vCPUs (AMD EPYC).", "r²SCAN single point, 118 runs: from 16 s (16 atoms, 128 k-points) to 2.7 min (32 atoms, 64 k-points) on 16 vCPUs, summing to 91 min.", "r²SCAN DFPT permittivity and Born charges with their ground state (16 atoms, 54 k-points, 360-point k-mesh for the field's response in a reduced basis): 7.2 min on 16 vCPUs (Intel Xeon).", "phonopy, phonon spectrum and thermal properties from given force constants (16 atoms): 4 s on 4 vCPUs (AMD EPYC).", "phonopy, phonon density of states from given force constants (16 atoms): 3 s on 4 vCPUs (AMD EPYC).", "phonopy, phonon dispersion from given force constants (16 atoms): 3 s on 4 vCPUs (AMD EPYC).", "Together these used 26 vCPU-hours."]}}